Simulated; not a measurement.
{"formula": "TiH2Cl3", "space_group": "P6_3/mmc", "property": "band gap and magnetic moments under pressure", "method": {"name": "r²SCAN+U+rVV10 (U = 1.4 eV on Ti), from cells of slightly less and more volume with the shape and atoms relaxed, at 0 K", "program": "dft", "known_error": "In our tests of r²SCAN on nine mostly stiff crystals without moments, the gap's dE/d ln V was on average 1.0 eV from the measured one and its dE/dP 7 meV per GPa, though a soft crystal's error per GPa can be many times that, and those tests say nothing of a magnet's slopes."}, "notes": ["Its molecules, chains or layers are only weakly bound to one another, so the modulus, and any slope per GPa, is rough.", "The remaining notes are on the crystal's structure and ground state.", "In our tests on five chlorides and bromides, the gap in r²SCAN with a U was up to 1.5 eV too narrow.", "r²SCAN+U+rVV10 can choose the wrong magnetic order, or give one to a crystal that really has none.", "A U can give moments to a compound with one d electron that really has none, as it does the metal SrVO₃, and VO₂, whose ions really pair."], "caution": "Some of these results are doubtful; see the notes after them.", "values": {"gap_slope_with_pressure_meV_per_GPa": -38.5, "gap_slope_with_log_volume_eV": 0.39, "least_direct_gap_slope_with_log_volume_eV": 0.39, "log_moment_slope_with_log_volume": 0.23, "hydrostatic_bulk_modulus_GPa": 10.0}, "structure": {"cell": {"a": 6.969, "c": 5.879}, "sites": [["Ti", "2a", 0, 0, 0], ["H", "4f", "1/3", "2/3", 0.1867], ["Cl", "6h", 0.8403, 0.6806, 0.25]], "relaxed_in": "r²SCAN+U+rVV10 (U = 1.4 eV on Ti)", "starting_structure": "a calculated one from the Alexandria database"}, "ground_state": {"method": "r²SCAN+U+rVV10", "program": "dft", "energy_above_hull_meV_per_atom": 28, "band_gap_eV": 1.62, "magnetic_order": "antiferromagnetic"}, "notes_on_the_results": {"notes": ["With 2% less and more volume (steps of 0.02 in ln V), and the shape and atoms relaxed, in the same magnetic order, the pressure changes by +0.22 and −0.18 GPa, which is a bulk modulus of 10.0 GPa. Each 1% of volume changes a by 0.44% and c by 0.13%.", "The r²SCAN+U+rVV10 gap changes by −8 meV when squeezed and by +7 meV when stretched, so dE/d ln V is 0.39 eV and dE/dP is −38.5 meV per GPa.", "The gap stays direct, so the least direct gap has nearly the same slope.", "The integral of the spin density's size, which is 0.16 μB per atom, changes by −0.46% when squeezed and by +0.44% when stretched, so d ln m/d ln V is 0.23.", "Its elastic constants didn't settle whether the structure is mechanically stable, and these results are for it with its symmetry kept.", "A slope of under 1 eV in the volume is within the method's error, so even its sign is unsure."]}, "run_times": {"this_property": ["r²SCAN+U+rVV10 relaxation in a fixed cell, 8 runs (24 atoms, 80 k-points, spin-polarised): from 8 s (1 step) to 57 s (4 steps) on 16 vCPUs, summing to 3.1 min.", "r²SCAN+U+rVV10 single point with band energies, 3 runs (24 atoms, 80 k-points, spin-polarised): from 13 s (bands at 30 k-points) to 31 s (bands at 27 k-points) on 16 vCPUs, summing to 71 s.", "Together these used 69 vCPU-minutes."]}}